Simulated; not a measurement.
{"formula": "CaCu(CO3)2", "space_group": "P-1", "property": "electric field gradients and quadrupole couplings", "method": {"name": "r²SCAN+U (U = 3 eV on Cu)", "program": "dft", "known_error": "In our tests on 74 crystals, none a known magnet or with a U, 83 quadrupole couplings lay typically 10% from the measured ones, but small ones can be far off, and in four salts with nearly degenerate d orbitals Fe's Mössbauer splittings were mostly 1.6 to 3 times too large."}, "notes": ["The gradients are for atoms at rest. Vzz is the tensor's principal value of largest size. A coupling is the size of eQVzz/h, for the isotope's tabulated quadrupole moment Q (Stone, IAEA, INDC(NDS)-0833, 2021). A site's number counts its element's sites in the structure's order.", "The gradients are those of the magnetic state, whose order, uneven filling of the orbitals or slight distortion can give a site a gradient or an asymmetry that the structure's symmetry forbids. Where it makes a site's atoms differ, the largest is given. An NQR line leaves out the hyperfine field of that order, which would split it.", "The remaining notes are on the crystal's structure and ground state.", "In our tests on ten oxides and oxychlorides of divalent Cu, the gap in r²SCAN with a U missed measured ones by 0.4 eV on average, and was from 1.0 too narrow to 0.4 too wide.", "r²SCAN+U can choose the wrong magnetic order, or give one to a crystal that really has none.", "With a U, an order of the d orbitals can distort a crystal far more than it really does."], "caution": "Some of these results are doubtful; see the notes after them.", "values": {"sites": {"Ca": {"Vzz_1e21_V_per_m2": -2.39, "asymmetry": 0.84, "isotope": "43Ca", "quadrupole_coupling_size_MHz": 2.36, "highest_NQR_line_MHz": 0.467}, "Cu": {"Vzz_1e21_V_per_m2": -18.8, "asymmetry": 0.02, "Vzz_axis": "at 87° to its shortest bond (to O)", "isotope": "63Cu", "quadrupole_coupling_size_MHz": 100, "highest_NQR_line_MHz": 50.1}, "C": {"Vzz_1e21_V_per_m2": 2.95, "asymmetry": 0.27}, "O1": {"Vzz_1e21_V_per_m2": 12.3, "asymmetry": 0.81, "isotope": "17O", "quadrupole_coupling_size_MHz": 7.62, "highest_NQR_line_MHz": 2.08}, "O2": {"Vzz_1e21_V_per_m2": 12.7, "asymmetry": 0.93, "isotope": "17O", "quadrupole_coupling_size_MHz": 7.84, "highest_NQR_line_MHz": 2.1}, "O3": {"Vzz_1e21_V_per_m2": -12.2, "asymmetry": 0.88, "isotope": "17O", "quadrupole_coupling_size_MHz": 7.53, "highest_NQR_line_MHz": 2.03}}}, "structure": {"cell": {"a": 4.615, "b": 4.907, "c": 5.855, "alpha": 92.38, "beta": 109.8, "gamma": 117.13}, "sites": [["Ca", "1a", 0, 0, 0], ["Cu", "1g", 0, 0.5, 0.5], ["C", "2i", 0.4928, 0.2748, 0.7291], ["O", "2i", 0.2257, 0.3019, 0.7289], ["O", "2i", 0.2385, 0.4809, 0.2814], ["O", "2i", 0.4908, 0.0194, 0.7526]], "relaxed_in": "r²SCAN+U (U = 3 eV on Cu)", "starting_structure": "a calculated one from the Alexandria database"}, "ground_state": {"method": "r²SCAN+U", "program": "dft", "energy_above_hull_meV_per_atom": 4, "magnetic_order": "ferromagnetic", "kind_of_order_is_decided_in_this_method": false}, "notes_on_the_results": {"notes": ["By Löwdin's projections, Cu's d orbitals hold 9.23 electrons, and dxy + dx²−y² − (dxz + dyz)/2 − dz² is −0.70, with z along the axis of Vzz. These counts move charge from anions to cations, so they compare only between sites with like neighbours, and to about 0.03 electron. A positive imbalance makes Vzz more positive, but uneven p orbitals, which aren't counted, often outweigh it.", "Where the asymmetry is near 1, Vzz's sign and axis say little.", "The remaining notes are on the crystal's structure and ground state.", "The crystal's relaxation began in space group R-3 with 10 atoms in the primitive cell, and didn't keep that symmetry.", "The magnetic order is undecided, since an opposed order that is relaxed from the starting structure is too close to parallel spins to rank.", "The gap depends on the order: in r²SCAN+U and on the same k-points, another state, with opposed spins and no net moment, has a gap that is 0.08 eV wider.", "A state with opposed spins, in a cell of another shape, lies about as low, and the real crystal may be in it.", "The electrons with a U may settle in several states, and this is the lowest that a search found in this cell."]}, "run_times": {"this_property": ["r²SCAN+U single point with electric field gradients (10 atoms, 384 k-points, spin-polarised): 29 s on 16 vCPUs (AMD EPYC).", "r²SCAN+U single point (10 atoms, 384 k-points, spin-polarised): 42 s on 16 vCPUs (AMD EPYC).", "Together these used 19 vCPU-minutes."]}}